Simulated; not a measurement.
{"formula": "SrPd2Zn3", "space_group": "P6/mmm", "property": "relaxed structure and formation energy", "method": {"name": "r²SCAN", "program": "dft", "known_error": "On alloys and other crystals with few anions or none in our tests, it missed measured formation enthalpies by 0.05 eV per atom and volumes by 1.5% on average. Its competing phases and elements may have used one too. Put on one zero, their energies agreed within 0.13 meV per atom in nine of ten, but about one magnetic run in fifty ended in another state."}, "notes": ["A learned potential took the relaxation's first steps, and DFT finished it. No distortion of lower symmetry was looked for, except any that an order of spins or orbitals brings, so the crystal may be unstable against one.", "The hull is built from a list of measured and predicted phases of these elements, in the same method. Most of those were relaxed by a learned potential and then loosely by DFT, which in a few left the potential's cell as it was.", "In our tests the cohesive energies of 22 transition metals missed by 0.4 eV per atom on average, and a compound carries its elements' errors in proportion.", "The states at the Fermi level are averaged over about 0.1 eV."], "values": {"formation_energy_eV_per_atom": -0.558, "energy_above_hull_meV_per_atom": 0, "cohesive_energy_eV_per_atom": 2.96, "band_gap_eV": 0.0, "states_at_fermi_level_per_eV_per_atom": 0.42, "unenhanced_sommerfeld_coefficient_mJ_per_K2_per_mol_of_atoms": 0.99, "density_g_per_cm3": 7.5, "volume_Å3_per_atom": 18.32, "magnetic_order": "none", "dimensions_of_bonding": 3, "is_polar": false, "nearest_neighbours_Å": {"Pd–Zn": 2.62, "Sr–Pd": 3.2}, "neighbours": {"Sr": "6 Pd at 3.20 Å, 12 Zn at 3.46 Å and 2 Sr at 4.14 Å", "Pd": "6 Zn at 2.62 Å, 3 Sr at 3.20 Å and 3 Pd at 3.20 Å", "Zn": "4 Pd at 2.62 Å, 4 Zn at 2.77 Å and 4 Sr at 3.46 Å [icosahedron]"}, "lowest_mixture_of_other_formulas": [{"formula": "SrPd2Zn4", "space_group": "P4_2/mnm", "share_of_atoms": 0.7, "formation_energy_eV_per_atom": -0.499, "structure_is_from": "Alexandria"}, {"formula": "SrPd3Zn2", "space_group": "P6/mmm", "share_of_atoms": 0.2, "formation_energy_eV_per_atom": -0.676, "structure_is_from": "Alexandria"}, {"formula": "SrPdZn", "space_group": "P6_3/mmc", "share_of_atoms": 0.1, "formation_energy_eV_per_atom": -0.573, "structure_is_from": "Alexandria"}], "energy_above_that_mixture_meV_per_atom": -16}, "structure": {"cell": {"a": 5.535, "c": 4.143}, "sites": [["Sr", "1a", 0, 0, 0], ["Pd", "2c", "1/3", "2/3", 0], ["Zn", "3g", 0.5, 0, 0.5]], "relaxed_in": "r²SCAN", "before_relaxation": {"source": "a calculated one from the Open Quantum Materials Database", "space_group": "P6/mmm", "cell": {"a": 5.601, "c": 4.172}, "sites": [["Sr", "1a", 0, 0, 0], ["Pd", "2c", "1/3", "2/3", 0], ["Zn", "3g", 0.5, 0, 0.5]]}}, "notes_on_the_results": {"notes": ["The formation energy is relative to fcc Sr (ferromagnetic in r²SCAN, unlike the real metal; the moments lower it by about 8 meV per atom), fcc Pd (ferromagnetic in r²SCAN, unlike the real metal; the moments lower it by about 10 meV per atom) and hcp Zn.", "Another structure of this formula, one built by analogy with a form of CaNi₂Zn₃, in space group P6/mmm too, lies 3 meV per atom below the crystal, which counts as a tie, and has nearly the same volume.", "The relaxed crystal is itself among the listed phases, one from OQMD.", "No lower state came from starting with parallel or opposed spins."]}, "run_times": {"relaxation_and_ground_state": ["The learned potential PET-MAD, first guess at the structure, which DFT may not use (6 atoms): 12 s on 4 vCPUs (AMD EPYC).", "r²SCAN single point, 12 runs: from 6 s (6 atoms, 490 k-points, light settings) to 17 s (6 atoms, 972 k-points) on 4 vCPUs (AMD EPYC), summing to 2.1 min.", "r²SCAN single point, 2 runs (12 atoms, spin-polarised, light settings): 10 s (240 k-points) and 14 s (216 k-points) on 16 vCPUs.", "r²SCAN relaxation (6 atoms, 441 k-points, 6 steps): 14 s on 4 vCPUs (AMD EPYC).", "r²SCAN relaxation (6 atoms, 972 k-points, 4 steps): 11 s on 16 vCPUs (AMD EPYC).", "r²SCAN single point with band energies (6 atoms, 490 k-points, bands at 171 k-points): 12 s on 4 vCPUs (AMD EPYC).", "Together these used 20 vCPU-minutes."]}}